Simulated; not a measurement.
{"formula": "SrLaMnTaO6", "space_group": "Pc", "property": "band gap", "method": {"name": "HSE06, without phonons or spin–orbit coupling, but for the values that name the coupling", "program": "dft", "known_error": "In our tests on 44 magnetic insulators of 3d metals, HSE06 missed the measured gap, mostly an edge of absorption, by 0.7 eV on average, and was usually too wide."}, "notes": ["Whether the gap is direct is judged in the zone of the magnetic cell, which is twice as large as the crystal's primitive cell and folds its bands.", "Excitations within a partly filled d shell can absorb light far below this gap.", "That is with the moments along c, and is only an estimate, since a magnet's band edges may be other states in the two methods.", "The remaining notes are on the crystal's structure and ground state.", "r²SCAN+U can choose the wrong magnetic order, or give one to a crystal that really has none."], "values": {"band_gap_eV": 4.09, "gap_type": "indirect, but nearly direct", "least_direct_gap_eV": 4.11, "band_gap_with_spin_orbit_eV": 4.07, "sizes_of_the_largest_moments_within_atomic_spheres_μB": {"Mn": 4.24}}, "structure": {"cell": {"a": 5.681, "b": 5.791, "c": 9.863, "beta": 125.13}, "sites": [["Sr", "2a", 0, 0.2137, 0], ["La", "2a", 0.4795, 0.2973, 0.4973], ["Mn", "2a", 0.2414, 0.2455, 0.7498], ["Ta", "2a", 0.7424, 0.2467, 0.2502], ["O", "2a", 0.0751, 0.0564, 0.2978], ["O", "2a", 0.4303, 0.4508, 0.2131], ["O", "2a", 0.5089, 0.038, 0.7021], ["O", "2a", 0.5799, 0.2793, 0.0124], ["O", "2a", 0.8865, 0.2251, 0.4894], ["O", "2a", 0.9933, 0.48, 0.7975]], "relaxed_in": "r²SCAN+U (U = 1.7 eV on Mn)", "starting_structure": "a calculated one from the Materials Project"}, "ground_state": {"method": "r²SCAN+U", "program": "dft", "energy_above_hull_meV_per_atom": 0, "band_gap_eV": 3.04, "band_gap_with_spin_orbit_eV": 3.02, "magnetic_order": "antiferromagnetic"}, "notes_on_the_results": {"notes": ["The gap with spin–orbit coupling is HSE06's, less the 0.02 eV that the coupling takes from the gap in r²SCAN+U on this structure."]}, "run_times": {"this_property": ["HSE06 single point with band energies (40 atoms, 12 k-points, bands at 6 k-points, spin-polarised): 5.2 min on 16 vCPUs (AMD EPYC)."]}}